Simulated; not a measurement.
{"formula": "TiCoNi", "space_group": "P-3m1", "property": "magnetic ground state among collinear orders", "method": {"name": "r²SCAN", "program": "dft", "known_error": "On metals of V to Ni other than oxides and halides in our tests, it told rightly whether a magnet has a net moment or is an antiferromagnet in 82 of 96, made strong magnets' net moments 14% too large on average, and gave moments to 13 of 22 that have no magnetic order. Its competing phases and elements may have used any of our builds. Put on one zero, their energies agreed within 0.13 meV per atom in nine of ten, but about one magnetic run in fifty ended in another state."}, "notes": ["The moments are spins alone, and a site's is that within a sphere whose radius is about 0.4 of its atom's shortest bond.", "A label such as Ni1 counts that element's sites, in the structure's order.", "The polarisation is averaged over about 0.1 eV.", "Moments that are too large can reverse the polarisation's sign, as they do in iron.", "r²SCAN puts the magnetic metals Cr, Fe and Co too low in energy beside many of their compounds, so one that has been made can seem unstable, most of all where that element is among its competing phases.", "In our tests r²SCAN made most magnetic metals' net moments too large, a few by over half. A weak moment can be several times too large, and even a large one may not be real."], "caution": "Some of these results are doubtful; see the notes after them.", "structure": {"cell": {"a": 4.127, "c": 4.971}, "sites": [["Ti", "2d", "1/3", "2/3", 0.2065], ["Co", "2d", "1/3", "2/3", 0.7004], ["Ni", "1a", 0, 0, 0], ["Ni", "1b", 0, 0, 0.5]], "relaxed_in": "r²SCAN", "starting_structure": "a calculated one from the Alexandria database"}, "values": {"magnetic_order": "ferromagnetic", "kind_of_order_is_decided_in_this_method": true, "net_moment_μB_per_formula_unit": 1.15, "magnetisation_T": 0.37, "site_moments_μB": {"Ti": -0.25, "Co": 1.24, "Ni1": 0.5, "Ni2": 0.34}, "spin_polarisation_at_fermi_level_percent": 13, "list_of_orders_from_another_structure_or_filling": [{"order": "parallel spins (0.2 μB on Ni)", "energy_meV_per_magnetic_atom": 0}, {"order": "spins opposed in half of the Co–Co pairs at 3.42 Å, none at 4.11 Å and all of the Co–Ni pairs at 4.40 Å (0.8 μB on Co and 0.2 μB on only half of the Ni)", "energy_meV_per_magnetic_atom": 8.5}, {"order": "spins opposed in half of the Co–Co pairs at 3.42 Å and 2/3 at 4.11 Å (0.7 μB on Co and 0.1 μB on Ni)", "energy_meV_per_magnetic_atom": 12.8}]}, "ground_state": {"method": "r²SCAN", "program": "dft", "energy_above_hull_meV_per_atom": 138}, "notes_on_the_results": {"notes": ["By their coarse meshes of k-points, the list's energies can be several meV off.", "The runs in the list of orders had another structure, spin state or filling of the orbitals than the ground state, so their energies don't measure the coupling of its spins.", "The crystal's relaxation began in space group P6_3/mmc with 6 atoms in the primitive cell, and didn't keep that symmetry.", "This is the lowest state found from seven collinear starts. The list's distances and energies, per magnetic atom, are from rougher runs with fewer k-points, on the structure to which parallel spins first relaxed. With the two compared states relaxed and with the full k-points, the best other state (spins opposed in half of the Co–Co pairs at 3.42 Å and none at 4.11 Å) lies 10.8 meV per magnetic atom higher. The list leaves out further states, from +15.0 up. The atoms that count as magnetic here are all of the Co and half of the Ni.", "Parallel spins gain 42 meV per magnetic atom by a distortion that changes the crystal's symmetry, to which an opposed order led, and the comparison allows for that."]}}